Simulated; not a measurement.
{"material": "amorphous SiO₂/largely crystalline HfO₂ with an oxide layer of 50% Ce and 50% Sc", "family": "dipole layers between amorphous silica and largely crystalline hafnia", "design": {"dopant": "Sc", "codopant": "Ce", "share": 50}, "added_cations_1e14_per_cm2": {"Ce": 3.63, "Sc": 3.63}, "method": "Learned potentials made this structure. NEP89 quenched the two films, and PET-MAD relaxed them, and then, with every mass set to 25 u, melted the middle of the stack at 5000 K, held it at 3200 K for 4.5 ps, cooled it to 1400 K in 9 ps and then to 100 K, and relaxed it. r²SCAN at 500 eV (PAW, Γ point, dipole correction) then relaxed it for up to 12 steps, towards 0.12 eV/Å. Atoms tagged 0 stayed where the potentials put them, and those tagged 2 moved as one body. The undoped stacks' and crystalline oxides' values were calculated beforehand in the DFT code, with the same PAW files. A threshold shift is the vacuum step of a blank, which is the same stack with a layer of HfO₂, less this stack's.", "check_against_measurements": "This method missed its check: for six elements, differences between mean shifts were 0.32 V off, where 0.25 was allowed and predicting no change gives 0.44. That supports a large change's direction, and not its size. The other quantities are unchecked. No measured shift was compared for Ce. Measured with Sc alone, in other stacks: −0.05 V for a whole film of its oxide, with fixed charge taken out (Adachi et al., ECS Transactions 11(4), 157, 2007).", "limits": "There is no silicon channel, gate metal or fixed charge, and the layer was put at the interface by hand. The potentials have no explicit long-range electrostatics. PET-MAD's energies favour large dipoles more than r²SCAN's do, so it probably exaggerates differences between layers. The slab's free faces can set its gap. The melt's height is fixed by an assumed volume for each oxide, which the added thickness mostly repeats.", "note": "This is one small glass. Its step scatters from glass to glass by 0.6 to 1.2 V, depending on the layer, so only the mean of many is a prediction. A state's shares are as the DFT code divides it among the atoms, and another division would give other shares.", "zero_of_the_shifts": "The blank only adds HfO₂ to HfO₂, which should shift nothing, yet its vacuum step lies 0.26 ± 0.05 V from that of the stack with no layer, for an unknown cause. So the zero of these shifts is unsure by about that much, and those from the blank were mostly more negative than the measured ones.", "threshold_shift_of_all_cells_V": {"mean": -0.417, "standard_error": 0.062, "cells": 126, "mean_from_the_stack_with_no_layer": -0.152}, "r2SCAN": {"vacuum_step_hafnia_less_silica_eV": -0.408, "slab_gap_eV": 0.448, "highest_filled_state_shares": {"O": 0.94, "Si": 0.0, "Hf": 0.05, "Sc": 0.0, "Ce": 0.0}, "lowest_empty_state_shares": {"O": 0.03, "Si": 0.0, "Hf": 0.0, "Sc": 0.0, "Ce": 0.97}, "threshold_shift_V": -0.981, "largest_force_left_eV_per_angstrom": 0.088, "dopants": {"Ce": {"effective_coordination_number": 4.39, "oxygen_bond_angstrom": 2.203, "share_of_its_oxygens_on_Si": 0.4, "share_of_its_oxygens_on_Hf": 0.53}, "Sc": {"effective_coordination_number": 5.12, "oxygen_bond_angstrom": 2.095, "share_of_its_oxygens_on_Si": 0.41, "share_of_its_oxygens_on_Hf": 0.65}}, "Si_O_Si_bridges": 41, "oxygens_on_one_Si": 14, "O_O_bonds": 0}, "structure_from_the_learned_potentials": {"cell_angstrom": [10.5, 10.5, 29.0], "elements": "O O O Si O O Si Si O O O O O O Si O O Si Si O O O Si O O Si Si Si Si O O O Si Si O O O O O O O O O Si O Si O O O O O O Si Si Si O Si O Si O Si O O Si O Si Si O O O O O O O Hf O O O Hf O O O Hf O O O O Hf Hf Hf O Hf Hf Hf O Hf Hf O Hf O Hf Hf O O O Hf Hf O O O O O Hf O O O Hf O O O Hf Hf O Hf O Hf Hf O O O O O O O O O Hf O O O O O O O O Sc Ce O Ce O O O O O Sc O O Sc O Ce Sc O O O Ce O", "tags": "0010101110110011100001100000111101010111100011001100110001111111000011002121222112111212221121211121112122122111121222122221211111122211222212121111111111111111111111", "positions_angstrom": [[1.993, 1.491, 8.775], [4.124, 2.274, 7.378], [0.79, 7.638, 13.898], [9.264, 4.665, 5.854], [8.644, 8.737, 9.869], [5.684, 2.677, 5.347], [4.715, 9.986, 9.447], [3.747, 4.114, 11.039], [8.589, 3.138, 9.694], [8.797, 4.752, 7.409], [8.305, 0.64, 10.283], [0.969, 5.792, 9.641], [2.145, 7.383, 7.838], [10.11, 0.345, 8.531], [6.488, 5.363, 10.598], [1.805, 9.629, 12.065], [3.522, 3.604, 9.536], [0.971, 0.713, 7.768], [4.201, 2.12, 5.773], [4.209, 0.537, 5.41], [8.827, 8.846, 5.864], [2.327, 4.606, 11.629], [8.752, 10.176, 9.09], [0.707, 1.694, 6.485], [6.186, 9.282, 5.843], [2.077, 8.446, 6.606], [9.853, 7.606, 6.174], [4.667, 9.713, 6.231], [5.152, 1.569, 11.589], [7.609, 8.842, 12.243], [7.435, 4.689, 11.718], [6.721, 4.743, 9.092], [0.854, 7.152, 8.803], [10.231, 1.678, 13.353], [7.365, 2.613, 7.478], [4.915, 5.232, 10.986], [4.688, 10.034, 7.82], [3.428, 9.173, 9.979], [1.844, 9.696, 15.035], [0.873, 8.406, 9.887], [7.786, 8.99, 15.552], [10.065, 7.369, 7.8], [2.804, 2.816, 5.2], [7.881, 3.848, 8.395], [4.743, 0.972, 10.116], [8.194, 2.11, 10.897], [1.689, 9.894, 7.21], [1.978, 3.761, 7.476], [10.484, 5.946, 12.031], [6.886, 6.911, 10.534], [3.549, 8.567, 5.93], [7.71, 10.076, 7.867], [3.333, 5.894, 16.355], [1.391, 5.862, 11.243], [2.926, 2.761, 8.345], [8.186, 3.61, 5.181], [1.425, 3.113, 6.091], [6.031, 9.266, 10.029], [2.191, 8.649, 10.867], [6.704, 2.074, 11.554], [7.235, 8.458, 10.718], [9.288, 2.307, 12.099], [4.233, 2.862, 11.917], [1.377, 8.157, 15.301], [9.304, 6.249, 5.437], [7.235, 2.443, 5.855], [7.643, 9.903, 6.256], [7.726, 0.898, 5.565], [1.299, 1.664, 13.062], [6.944, 1.261, 19.472], [0.268, 4.088, 5.521], [0.856, 7.983, 5.622], [8.288, 4.884, 23.767], [9.45, 8.421, 20.162], [1.743, 3.131, 23.391], [6.809, 6.371, 17.749], [8.285, 1.385, 23.762], [0.272, 10.133, 22.005], [9.658, 8.382, 22.292], [1.587, 8.467, 19.938], [6.773, 3.222, 17.729], [0.27, 3.134, 22.003], [5.338, 1.571, 18.29], [6.803, 4.88, 19.775], [8.71, 6.777, 13.972], [2.995, 10.139, 21.807], [7.848, 1.24, 15.598], [1.744, 10.132, 23.393], [1.744, 6.631, 23.386], [6.995, 6.632, 23.394], [4.146, 3.18, 18.152], [2.76, 3.159, 19.685], [4.41, 8.384, 22.289], [2.893, 10.066, 19.713], [3.038, 8.384, 23.759], [8.109, 10.061, 19.745], [7.832, 6.718, 19.642], [6.943, 8.494, 19.576], [6.991, 3.132, 23.391], [9.282, 3.065, 18.292], [7.926, 3.162, 19.706], [0.128, 4.928, 18.474], [0.595, 1.383, 23.819], [4.04, 8.319, 20.201], [3.038, 4.882, 23.757], [9.658, 1.382, 22.291], [3.295, 10.452, 16.402], [5.847, 8.386, 23.819], [5.52, 3.131, 22.001], [7.782, 4.469, 15.05], [9.347, 10.091, 18.091], [3.663, 6.199, 17.982], [8.585, 3.032, 16.31], [2.997, 6.634, 21.803], [5.258, 0.977, 16.345], [5.523, 6.634, 22.004], [4.405, 1.382, 22.291], [0.597, 4.885, 23.817], [9.24, 6.831, 18.182], [8.246, 10.133, 21.808], [6.993, 10.132, 23.391], [9.656, 4.883, 22.292], [8.288, 8.382, 23.765], [5.361, 4.927, 18.164], [0.597, 8.38, 23.817], [2.741, 6.665, 19.737], [0.23, 8.421, 18.458], [4.23, 10.307, 18.216], [1.331, 3.194, 18.037], [9.397, 1.354, 20.199], [9.347, 4.903, 20.095], [8.245, 6.632, 21.809], [0.272, 6.632, 21.997], [5.846, 4.882, 23.816], [4.248, 1.469, 20.147], [1.736, 1.352, 19.83], [4.409, 4.882, 22.287], [5.844, 1.382, 23.817], [2.991, 3.128, 21.804], [3.037, 1.384, 23.767], [4.181, 4.929, 20.105], [8.242, 3.136, 21.807], [1.616, 4.844, 19.961], [5.524, 10.134, 21.998], [4.847, 5.372, 16.119], [2.679, 0.324, 13.454], [8.92, 4.741, 13.24], [10.296, 1.613, 16.49], [6.254, 10.392, 14.747], [1.662, 10.019, 17.882], [9.836, 4.774, 16.534], [2.407, 7.133, 11.425], [0.046, 8.33, 16.275], [2.674, 7.337, 15.837], [1.366, 3.037, 15.933], [1.204, 6.648, 18.265], [9.994, 2.956, 14.407], [0.183, 1.402, 18.544], [2.249, 4.776, 15.958], [9.743, 8.388, 12.767], [9.36, 10.341, 15.937], [9.719, 0.176, 13.802], [4.375, 9.558, 14.938], [2.694, 1.595, 15.537], [8.22, 6.647, 16.141], [4.779, 0.566, 12.798]]}, "structure_after_r2SCAN": {"cell_angstrom": [10.5, 10.5, 29.0], "elements": "O O O Si O O Si Si O O O O O O Si O O Si Si O O O Si O O Si Si Si Si O O O Si Si O O O O O O O O O Si O Si O O O O O O Si Si Si O Si O Si O Si O O Si O Si Si O O O O O O O Hf O O O Hf O O O Hf O O O O Hf Hf Hf O Hf Hf Hf O Hf Hf O Hf O Hf Hf O O O Hf Hf O O O O O Hf O O O Hf O O O Hf Hf O Hf O Hf Hf O O O O O O O O O Hf O O O O O O O O Sc Ce O Ce O O O O O Sc O O Sc O Ce Sc O O O Ce O", "tags": "0010101110110011100001100000111101010111100011001100110001111111000011002121222112111212221121211121112122122111121222122221211111122211222212121111111111111111111111", "positions_angstrom": [[1.993, 1.491, 8.775], [4.124, 2.274, 7.378], [0.935, 7.72, 13.799], [9.264, 4.665, 5.854], [8.649, 8.738, 9.863], [5.684, 2.677, 5.347], [4.719, 9.979, 9.437], [3.747, 4.088, 11.054], [8.613, 3.142, 9.666], [8.797, 4.752, 7.409], [8.298, 0.647, 10.276], [1.014, 5.793, 9.634], [2.145, 7.383, 7.838], [10.11, 0.345, 8.531], [6.495, 5.369, 10.597], [1.764, 9.735, 11.972], [3.517, 3.6, 9.546], [0.971, 0.713, 7.768], [4.201, 2.12, 5.773], [4.209, 0.537, 5.41], [8.827, 8.846, 5.864], [2.36, 4.649, 11.655], [8.753, 10.178, 9.086], [0.707, 1.694, 6.485], [6.186, 9.282, 5.843], [2.077, 8.446, 6.606], [9.853, 7.606, 6.174], [4.667, 9.713, 6.231], [5.147, 1.543, 11.567], [7.662, 8.924, 12.229], [7.472, 4.676, 11.672], [6.733, 4.764, 9.087], [0.854, 7.152, 8.803], [10.312, 1.785, 13.192], [7.365, 2.613, 7.478], [4.94, 5.175, 11.014], [4.688, 10.034, 7.82], [3.434, 9.16, 9.947], [2.395, 9.696, 14.731], [0.863, 8.409, 9.874], [8.264, 9.032, 15.332], [10.065, 7.369, 7.8], [2.804, 2.816, 5.2], [7.881, 3.848, 8.395], [4.721, 0.967, 10.098], [8.161, 2.13, 10.852], [1.689, 9.894, 7.21], [1.978, 3.761, 7.476], [10.534, 6.009, 11.993], [6.864, 6.931, 10.59], [3.549, 8.567, 5.93], [7.71, 10.076, 7.867], [3.721, 5.985, 16.154], [1.448, 5.909, 11.227], [2.926, 2.761, 8.345], [8.186, 3.61, 5.181], [1.425, 3.113, 6.091], [6.046, 9.284, 10.032], [2.18, 8.699, 10.841], [6.667, 2.114, 11.49], [7.248, 8.476, 10.721], [9.211, 2.348, 12.074], [4.162, 2.791, 11.922], [1.744, 8.252, 15.093], [9.304, 6.249, 5.437], [7.235, 2.443, 5.855], [7.643, 9.903, 6.256], [7.726, 0.898, 5.565], [1.314, 1.874, 12.694], [7.34, 1.398, 19.218], [0.268, 4.088, 5.521], [0.856, 7.983, 5.622], [8.693, 5.048, 23.586], [9.842, 8.555, 19.977], [2.149, 3.296, 23.21], [7.15, 6.564, 17.609], [8.69, 1.549, 23.581], [0.677, 10.297, 21.824], [10.064, 8.546, 22.111], [1.989, 8.647, 19.748], [7.134, 3.395, 17.557], [0.675, 3.298, 21.822], [5.708, 1.746, 18.057], [7.196, 5.034, 19.6], [8.819, 6.859, 13.798], [3.4, 10.304, 21.626], [8.134, 1.289, 15.659], [2.149, 10.297, 23.212], [2.15, 6.795, 23.205], [7.4, 6.796, 23.213], [4.511, 3.343, 17.963], [3.15, 3.302, 19.514], [4.815, 8.548, 22.108], [3.326, 10.22, 19.525], [3.444, 8.548, 23.578], [8.486, 10.219, 19.589], [8.234, 6.88, 19.5], [7.34, 8.647, 19.412], [7.396, 3.296, 23.21], [9.651, 3.212, 18.143], [8.296, 3.311, 19.56], [0.519, 5.065, 18.308], [1.0, 1.547, 23.638], [4.44, 8.476, 19.995], [3.444, 5.046, 23.576], [10.063, 1.547, 22.11], [3.655, 10.584, 16.205], [6.252, 8.55, 23.638], [5.925, 3.295, 21.82], [8.046, 4.616, 15.017], [9.748, 10.234, 17.946], [4.012, 6.327, 17.775], [8.907, 3.143, 16.219], [3.402, 6.798, 21.622], [5.435, 1.262, 16.046], [5.928, 6.798, 21.823], [4.811, 1.546, 22.11], [1.002, 5.049, 23.636], [9.61, 6.969, 17.977], [8.651, 10.297, 21.627], [7.398, 10.297, 23.21], [10.061, 5.047, 22.111], [8.694, 8.547, 23.584], [5.722, 5.078, 18.009], [1.002, 8.544, 23.636], [3.136, 6.826, 19.556], [0.631, 8.57, 18.298], [4.641, 10.488, 18.0], [1.71, 3.316, 17.859], [9.779, 1.513, 20.025], [9.739, 5.066, 19.915], [8.65, 6.797, 21.628], [0.678, 6.796, 21.816], [6.251, 5.046, 23.635], [4.664, 1.641, 19.938], [2.133, 1.5, 19.663], [4.814, 5.046, 22.106], [6.249, 1.546, 23.636], [3.396, 3.292, 21.623], [3.442, 1.548, 23.586], [4.577, 5.108, 19.909], [8.647, 3.3, 21.626], [2.006, 4.986, 19.772], [5.93, 10.298, 21.817], [5.253, 5.505, 15.945], [2.702, 0.617, 13.253], [9.014, 4.786, 13.135], [10.643, 1.746, 16.335], [6.579, 10.466, 14.665], [2.088, 10.19, 17.677], [10.246, 4.845, 16.339], [2.436, 7.192, 11.415], [0.497, 8.558, 16.128], [2.995, 7.361, 15.581], [1.665, 3.179, 15.766], [1.573, 6.796, 18.101], [10.114, 3.028, 14.266], [0.573, 1.555, 18.4], [2.671, 4.832, 15.766], [9.799, 8.502, 12.808], [9.71, 10.466, 15.878], [9.931, 0.269, 13.694], [5.024, 9.396, 15.259], [2.858, 1.643, 15.165], [8.517, 6.778, 16.035], [4.832, 0.522, 12.776]]}, "run_times": ["melt and quench of 2 cells with the learned potential PET-MAD, 64 runs (166 atoms): 2,159 to 4,455 s each on 4 vCPUs (AMD EPYC, Intel Xeon).", "r²SCAN relaxation, 127 runs (166 atoms): 387 to 5,953 s each on 16 vCPUs (AMD EPYC, Intel Xeon).", "HSE06 single point, 4 runs (166 atoms): 468 to 1,099 s each on 16 vCPUs (AMD EPYC, Intel Xeon)."]}